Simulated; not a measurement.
{"formula": "Ba3Au2Zn2As4", "space_group": "P-3m1", "property": "relaxed structure and formation energy", "method": {"name": "r²SCAN+rVV10", "program": "dft"}, "notes": ["A learned potential took the relaxation's first steps, and DFT finished it. No distortion of lower symmetry was looked for, except any that an order of spins or orbitals brings, so the crystal may be unstable against one.", "The values with spin–orbit coupling rest on a further run, with no atom moved. All the others leave it out.", "The hull is built from a list of measured and predicted phases of these elements, in the same method. Most of those were relaxed by a learned potential and then loosely by DFT, which in a few left the potential's cell as it was.", "In our tests the cohesive energies of 22 transition metals missed by 0.4 eV per atom on average, and a compound carries its elements' errors in proportion.", "A label such as Ba1 counts that element's sites, in the structure's order.", "The formation energy is relative to bcc Ba, fcc Au, hcp Zn and grey As.", "Our list of phases has no other structure of this formula, so none was compared."], "caution": "Some of these results are doubtful; see the notes after them.", "structure": {"cell": {"a": 4.456, "c": 16.528}, "sites": [["Ba", "1a", 0, 0, 0], ["Ba", "2c", 0, 0, 0.2785], ["Au", "2d", "1/3", "2/3", 0.1396], ["Zn", "2d", "1/3", "2/3", 0.5567], ["As", "2d", "1/3", "2/3", 0.403], ["As", "2d", "1/3", "2/3", 0.8615]], "relaxed_in": "r²SCAN+rVV10", "before_relaxation": {"source": "a calculated one, made by putting other elements into a structure from the Materials Project or the Crystallography Open Database and relaxing it with the learned potential PET-OMat", "space_group": "P-3m1", "cell": {"a": 4.531, "c": 16.799}, "sites": [["Ba", "1a", 0, 0, 0], ["Ba", "2c", 0, 0, 0.2799], ["Au", "2d", "1/3", "2/3", 0.1391], ["Zn", "2d", "1/3", "2/3", 0.5564], ["As", "2d", "1/3", "2/3", 0.4037], ["As", "2d", "1/3", "2/3", 0.8602]]}}, "values": {"formation_energy_eV_per_atom": -0.931, "energy_above_hull_meV_per_atom": 43, "cohesive_energy_eV_per_atom": 3.65, "band_gap_eV": 0.0, "states_at_fermi_level_per_eV_per_atom": 0.04, "unenhanced_sommerfeld_coefficient_mJ_per_K2_per_mol_of_atoms": 0.09, "density_g_per_cm3": 7.22, "volume_Å3_per_atom": 25.84, "magnetic_order": "none", "formation_energy_with_spin_orbit_eV_per_atom": -0.935, "band_gap_with_spin_orbit_eV": 0.0, "states_at_fermi_level_with_spin_orbit_per_eV_per_atom": 0.04, "dimensions_of_bonding": 3, "is_polar": false, "nearest_neighbours_Å": {"Zn–As": 2.54, "Au–As": 2.57, "Ba–As": 3.29}, "neighbours": {"Ba1": "6 As at 3.44 Å and 6 Au at 3.46 Å [BaAs₆ octahedron, angles 81 to 99°]", "Ba2": "6 As (3 at 3.29 and 3 at 3.46 Å) and 3 Au at 3.45 Å [BaAs₆ octahedron, angles 80 to 97°]", "Au": "3 As at 2.57 Å [AuAs₃ trigonal plane]", "Zn": "4 As (1 at 2.54 and 3 at 2.66 Å) and 3 Zn at 3.18 Å [ZnAs₄ tetrahedron, angles 104 to 114°]", "As1": "4 Zn (1 at 2.54 and 3 at 2.66 Å) and 3 Ba at 3.29 Å", "As2": "3 Au at 2.57 Å and 6 Ba (3 at 3.44 and 3 at 3.46 Å)"}, "shortest_distances_of_other_pairs_Å": {"Ba–Zn": 3.75}, "lowest_mixture_of_other_formulas": [{"formula": "BaAuAs", "space_group": "P6_3/mmc", "share_of_atoms": 0.545, "formation_energy_eV_per_atom": -1.08, "structure_is_from": "the Materials Project"}, {"formula": "BaZn2As2", "space_group": "Pnma", "share_of_atoms": 0.455, "formation_energy_eV_per_atom": -0.846, "structure_is_from": "the Materials Project"}], "energy_above_that_mixture_meV_per_atom": 43}, "notes_on_the_results": {"notes": ["The states at the Fermi level are averaged over about 0.1 eV. Its bands overlap so little that this average may be what gives it most of them, so they and the Sommerfeld coefficient are only rough.", "Through its 6 As, Ba1 shares faces with 2 Ba, edges with 6 Ba and 6 Au, and corners with 12 Ba (Ba–As–Ba 136°) and 6 Au. Through its 6 As, Ba2 shares a face with 1 Ba, edges with 6 Ba, 3 Au and 3 Zn, and corners with 6 Ba (Ba–As–Ba 136°), 3 Au and 6 Zn. Through its 3 As, Au shares edges with 6 Ba, and corners with 6 Ba and 6 Au (Au–As–Au 120°). Through its 4 As, Zn shares edges with 3 Ba and 3 Zn, and corners with 6 Ba and 6 Zn (Zn–As–Zn 114°).", "No lower state came from starting with parallel spins.", "It has no gap, as the valence and conduction bands overlap, by at least 0.14 eV.", "With spin–orbit coupling it has no gap, as the valence and conduction bands overlap by at least 0.08 eV. Without it there is none, as they overlap by at least 0.14 eV. The two overlaps come from different k-points, so a change in them needn't all be the coupling's.", "Its bands, in r²SCAN+rVV10, touch or overlap only slightly, and that functional can close a real gap."], "on_the_method": {"known_error": "On compounds with a large volume per atom in our tests, it missed measured formation enthalpies by 0.06 eV per atom and volumes by 1.7% on average. Its competing phases and elements may have used any of our builds. Put on one zero, their energies agreed within 0.13 meV per atom in nine of ten, but about one magnetic run in fifty ended in another state."}}, "run_times": {"relaxation_and_ground_state": ["The learned potential PET-MAD, first guess at the structure, which DFT may not use (11 atoms): 19 s on 4 vCPUs (AMD EPYC).", "r²SCAN+rVV10 single point, 2 runs (11 atoms): 10 s (144 k-points, light settings) and 11 s (36 k-points, spin-polarised) on 4 vCPUs (Intel Xeon).", "r²SCAN+rVV10 single point, 3 runs (11 atoms): from 6 s (363 k-points) to 8 s (144 k-points, spin-polarised, light settings) on 16 vCPUs (AMD EPYC), summing to 21 s.", "r²SCAN+rVV10 relaxation (11 atoms, 225 k-points, 5 steps): 10 s on 16 vCPUs (AMD EPYC).", "r²SCAN+rVV10 single point with band energies, 3 runs (11 atoms, 225 k-points): from 8 s (bands at 30 k-points) to 47 s (bands at 357 k-points) on 16 vCPUs (AMD EPYC), summing to 68 s.", "r²SCAN+rVV10 single point with density of states (11 atoms, 98 k-points, 784-point k-mesh for the density of states): 10 s on 16 vCPUs (AMD EPYC).", "r²SCAN+rVV10+SOC single point with density of states (11 atoms, 98 k-points, 784-point k-mesh for the density of states): 2.0 min on 16 vCPUs (AMD EPYC).", "r²SCAN+rVV10+SOC single point with band energies (11 atoms, 98 k-points, bands at 10 k-points): 9 s on 16 vCPUs (AMD EPYC).", "Together these used 67 vCPU-minutes."]}}